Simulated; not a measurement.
{"formula": "VO2", "space_group": "C2/m", "property": "refractive index and optical absorption", "method": {"name": "r²SCAN+U by independent particles, moved to HSE06's gap, without excitons, local fields, phonons or spin–orbit coupling", "program": "dft", "known_error": "We have no test on magnets, and in our tests on 54 other crystals with direct gaps over 1.2 eV, it missed the refractive index measured below the gap by 3% on average."}, "notes": ["HSE06 can hold up moments and open a false gap in a compound that is really a metal, as many with one d electron or a mixed valence are.", "The onsets share the error of HSE06's gap. In our tests on seven magnetic oxides of Ti or V, HSE06's gap was 0.9 to 2.2 eV wider than the measured one.", "Coordinates of k are in the reciprocal axes of the conventional cell.", "The remaining notes are on the crystal's structure and ground state.", "A crystal with this formula and space group has been made, but this one began from another, predicted structure, and needn't have the same arrangement of atoms.", "r²SCAN+U can choose the wrong magnetic order, or give one to a crystal that really has none.", "A U can give moments to a compound with one d electron that really has none, as it does the metal SrVO₃, and VO₂, whose ions really pair."], "caution": "Some of these results are doubtful; see the notes after them.", "values": {"refractive_index_at_long_wavelengths": 2.44, "electronic_permittivity": 5.93, "refractive_index_at_589_nm": 2.66, "refractive_index_at_589_nm_by_polarisation": {"at 40° from a": 2.46, "at 36° from c": 2.75, "along b": 2.78}, "birefringence_at_long_wavelengths": 0.069, "birefringence_at_589_nm": 0.319, "abbe_number": null, "onset_of_direct_absorption_at_1_per_μm_eV": 1.91, "onset_above_band_gap_eV": 0.0, "onset_of_direct_absorption_at_10_per_μm_eV": 2.68, "direct_absorption_at_589_nm_per_μm": 4.6, "efficiency_of_an_ideal_solar_cell_0.5_μm_thick_by_direct_absorption_percent": 24.4}, "measured": ["Measured on VO2 (P21/c): electronic permittivity 9.7.", "Measured on VO2 (P21/c): electronic permittivity 12 (295 K, infrared micro-transmission).", "Measured on VO2 (P21/c): refractive index 2.76 (at 3400 nm).", "Measured on VO2 (P21/c): refractive index 2.51 (at 630 nm)."], "structure": {"cell": {"a": 8.987, "b": 8.183, "c": 5.556, "beta": 93.97}, "sites": [["V", "2a", 0, 0, 0], ["V", "2d", 0, 0.5, 0.5], ["V", "8j", 0.2363, 0.1865, 0.2478], ["O", "4i", 0.1134, 0, 0.3063], ["O", "4i", 0.3839, 0, 0.2159], ["O", "8j", 0.1412, 0.1681, 0.9363], ["O", "8j", 0.1409, 0.3299, 0.4118]], "relaxed_in": "r²SCAN+U (U = 1 eV on V)", "starting_structure": "a calculated one from the Alexandria database"}, "ground_state": {"method": "r²SCAN+U", "program": "dft", "energy_above_hull_meV_per_atom": 74, "magnetic_order": "ferromagnetic"}, "notes_on_the_results": {"notes": ["Every transition is moved up by 1.54 eV, which makes the least direct gap 1.91 eV, as in HSE06. That is also its band gap.", "The transition across r²SCAN+U's least direct gap, at the zone-boundary point k = (1, 0, 0), is weak: its Kane energy 2|p|²/m is 0.08 eV, as a mean over polarisations. No transition at that point up to 3.0 eV higher has a mean Kane energy of 1 eV.", "Some polarisation reaches 1 per μm at 1.91 eV, and at 2.09 eV all of them do, a spread of 0.18 eV. The first polarisation lies at 39° from a and the last at 41° from c, 84° apart.", "Up to 9 eV, the mean ε₂, smoothed, has peaks of 2.9 at 3.8 eV and 6.7 at 5.5 eV.", "Light of 589 nm lies above the direct gap, so the index there is the real part of a complex one, which we haven't tested and which can change fast with the wavelength. The mean index doesn't rise from 656 nm to 486, where it is 2.77 and 2.71, so it has no Abbe number.", "Sunlight (AM1.5G) offers 16.9 mA/cm² above the band gap of 1.90 eV, of which a film 500 nm thick on a mirror, with no reflection at its front, absorbs 16.6. With only the radiative loss of a perfect absorber with that gap, a film's efficiency would be 24.4%. That is as uncertain as the absorption near the edge.", "The shift exceeds the gap that it corrects, so the strength of the absorption near the edge is uncertain. Where that absorption is strong, the index is uncertain too, even at long wavelengths. In a magnet one shift for all transitions is crude, and those within an ion's own shell, which colour many such crystals, are missing.", "The remaining notes are on the crystal's structure and ground state.", "The crystal lies 74 meV per atom above another structure of this formula, one from our own calculations in space group P2_1/c.", "Another structure of this formula, a measured one (COD 3000344) in space group P2_1/c, lies 66 meV per atom below the crystal."]}, "run_times": {"this_property": ["HSE06 single point with band energies (18 atoms, 36 k-points, bands at 4 k-points, spin-polarised): 59 s on 16 vCPUs (AMD EPYC).", "r²SCAN+U single point with independent-particle optics, 2 runs (18 atoms, 180 k-points, spin-polarised): 42 s (1 k-point for the optics, 51 empty bands) and 12 min (78 empty bands) on 16 vCPUs (AMD EPYC).", "Together these used 3.7 vCPU-hours."]}}